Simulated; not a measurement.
{"formula": "Ba3Lu2Zn5O11", "space_group": "F-43m", "property": "relaxed structure and formation energy", "method": {"name": "r²SCAN", "program": "dft", "known_error": "On oxides and halides in our tests, it missed measured formation enthalpies by 0.07 eV per atom and volumes by 1% on average. Its competing phases and elements may have used any of our builds. Put on one zero, their energies agreed within 0.13 meV per atom in nine of ten, but about one magnetic run in fifty ended in another state."}, "notes": ["A learned potential took the relaxation's first steps, and DFT finished it. No distortion of lower symmetry was looked for, except any that an order of spins or orbitals brings, so the crystal may be unstable against one.", "The hull is built from a list of measured and predicted phases of these elements, in the same method. Most of those were relaxed by a learned potential and then loosely by DFT, which in a few left the potential's cell as it was.", "A label such as Zn1 counts that element's sites, in the structure's order.", "The formation energy is relative to bcc Ba, hcp Lu (ferromagnetic in r²SCAN, unlike the real metal; the moments lower that metal by about 25 meV per Lu atom), hcp Zn and O₂ molecules.", "Our list of phases has no other structure of this formula, so none was compared.", "The gap in r²SCAN is typically 20 to 30% too narrow, by our tests."], "values": {"formation_energy_eV_per_atom": -2.53, "energy_above_hull_meV_per_atom": 0, "cohesive_energy_eV_per_atom": 5.07, "band_gap_eV": 2.72, "gap_is_direct": true, "least_direct_gap_eV": 2.72, "density_g_per_cm3": 6.9, "volume_Å3_per_atom": 14.49, "magnetic_order": "none", "dimensions_of_bonding": 3, "is_polar": false, "nearest_neighbours_Å": {"Zn–O": 1.93, "Lu–O": 2.2, "Ba–O": 2.77}, "neighbours": {"Ba": "9 O at 2.77 to 3.25 Å and 2 Zn at 3.25 Å", "Lu": "6 O (3 at 2.20 and 3 at 2.25 Å) [LuO₆ octahedron]", "Zn1": "4 O (3 at 1.93 and 1 at 1.95 Å) [ZnO₄ tetrahedron]", "Zn2": "4 O (2 at 1.96 and 2 at 2.01 Å) [ZnO₄ tetrahedron, angles 107 to 120°]", "O1": "6 Ba at 2.77 Å", "O2": "4 Zn at 1.95 Å", "O3": "3 Lu at 2.25 Å and 3 Ba at 3.25 Å", "O4": "3 Zn at 2.01 Å and 3 Ba at 3.08 Å", "O5": "2 Zn at 1.93 and 1.96 Å (109° apart), 1 Lu at 2.20 Å and 2 Ba at 2.82 Å"}, "shortest_distances_of_other_pairs_Å": {"Zn–Zn": 3.17, "Lu–Lu": 3.28, "Ba–Lu": 3.58, "Lu–Zn": 3.66, "Ba–Ba": 3.91}, "lowest_mixture_of_other_formulas": [{"formula": "BaZnO2", "space_group": "P3_121", "share_of_atoms": 0.571, "formation_energy_eV_per_atom": -2.263, "structure_is_from": "the Materials Project"}, {"formula": "Lu2O3", "space_group": "Ia-3", "share_of_atoms": 0.238, "formation_energy_eV_per_atom": -3.86, "structure_is_from": "the Materials Project"}, {"formula": "ZnO", "space_group": "P6_3mc", "share_of_atoms": 0.191, "formation_energy_eV_per_atom": -1.636, "structure_is_from": "the Materials Project"}], "energy_above_that_mixture_meV_per_atom": -6}, "measured": ["Measured at an unlisted temperature: a = 13.452 Å (Rabbow and Müller-Buschbaum, Zeitschrift für anorganische und allgemeine Chemie, 1996; COD 2002716). The relaxed volume is the same. In the measured cell, the relaxed fractional coordinates put every atom within 0.05 Å of its measured place.", "Measured: volume 14.49 Å³/atom (diffraction)."], "structure": {"cell": {"a": 13.452}, "sites": [["Ba", "24f", 0.2057, 0, 0], ["Lu", "16e", 0.3362, 0.3362, 0.3362], ["Zn", "16e", 0.5835, 0.5835, 0.5835], ["Zn", "24g", 0.5833, 0.25, 0.25], ["O", "4a", 0, 0, 0], ["O", "4b", 0.5, 0.5, 0.5], ["O", "16e", 0.169, 0.169, 0.169], ["O", "16e", 0.8416, 0.8416, 0.8416], ["O", "48h", 0.1659, 0.1659, 0.4996]], "relaxed_in": "r²SCAN", "before_relaxation": {"source": "a measured one from the Crystallography Open Database", "space_group": "F-43m", "cell": {"a": 13.452}, "sites": [["Ba", "24f", 0.2048, 0, 0], ["Lu", "16e", 0.3364, 0.3364, 0.3364], ["Zn", "16e", 0.5834, 0.5834, 0.5834], ["Zn", "24g", 0.583, 0.25, 0.25], ["O", "4a", 0, 0, 0], ["O", "4b", 0.5, 0.5, 0.5], ["O", "16e", 0.1671, 0.1671, 0.1671], ["O", "16e", 0.8413, 0.8413, 0.8413], ["O", "48h", 0.167, 0.167, 0.4986]]}}, "notes_on_the_results": {"notes": ["Through its 9 O, Ba shares faces with 4 Ba and 2 Lu, edges with 6 Zn, and corners with 5 Ba, 4 Lu and 2 Zn. Through its 6 O, Lu shares faces with 3 Ba, edges with 3 Lu, and corners with 6 Ba and 6 Zn. Through its 4 O, Zn1 shares edges with 3 Ba, and corners with 3 Lu and 6 Zn (Zn–O–Zn 109°). Through its 4 O, Zn2 shares edges with 4 Ba, and corners with 2 Ba, 2 Lu and 6 Zn (Zn–O–Zn 104 to 109°).", "The relaxed crystal is itself among the listed phases, one from the Materials Project, and the Materials Project or the COD lists a sample in its space group.", "No moments survive from a start with parallel spins.", "The band gap is direct, at Γ."]}, "run_times": {"relaxation_and_ground_state": ["The learned potential PET-MAD, first guess at the structure, which DFT may not use (42 atoms): 13 s on 4 vCPUs (AMD EPYC).", "r²SCAN single point, 2 runs (42 atoms): 25 s (16 k-points, spin-polarised) and 51 s (4×4×4 k-mesh) on 4 vCPUs (AMD EPYC).", "r²SCAN relaxation (42 atoms, 16 k-points, 6 steps): 14 s on 16 vCPUs (AMD EPYC).", "r²SCAN single point with band energies (42 atoms, 16 k-points, bands at 22 k-points): 23 s on 16 vCPUs (AMD EPYC).", "r²SCAN single point with band energies (42 atoms, 16 k-points, bands at 2 k-points): 20 s on 4 vCPUs (AMD EPYC).", "Together these used 17 vCPU-minutes."]}}